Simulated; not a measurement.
{"formula": "Y2ZrNbN4", "space_group": "P2/m", "property": "relaxed structure and formation energy", "method": {"name": "r²SCAN", "program": "dft", "known_error": "On compounds other than oxides and halides in our tests, it missed measured formation enthalpies by 0.06 eV per atom and volumes by 1.6% on average. Its competing phases and elements may have used any of our builds. Put on one zero, their energies agreed within 0.13 meV per atom in nine of ten, but about one magnetic run in fifty ended in another state."}, "notes": ["A learned potential took the relaxation's first steps, and DFT finished it. No distortion of lower symmetry was looked for, except any that an order of spins or orbitals brings, so the crystal may be unstable against one.", "The hull is built from a list of measured and predicted phases of these elements, in the same method. Most of those were relaxed by a learned potential and then loosely by DFT, which in a few left the potential's cell as it was.", "In our tests the cohesive energies of 22 transition metals missed by 0.4 eV per atom on average, and a compound carries its elements' errors in proportion.", "The states at the Fermi level are averaged over about 0.1 eV.", "A label such as Y1 counts that element's sites, in the structure's order.", "The formation energy is relative to hcp Y (ferromagnetic in r²SCAN, unlike the real metal; the moments lower that metal by about 40 meV per Y atom), ω-Zr (lower in r²SCAN than its usual form), bcc Nb and N₂ molecules.", "Our list of phases has no other structure of this formula, so none was compared."], "values": {"formation_energy_eV_per_atom": -1.757, "energy_above_hull_meV_per_atom": 59, "cohesive_energy_eV_per_atom": 6.7, "band_gap_eV": 0.0, "states_at_fermi_level_per_eV_per_atom": 0.33, "unenhanced_sommerfeld_coefficient_mJ_per_K2_per_mol_of_atoms": 0.79, "density_g_per_cm3": 6.83, "volume_Å3_per_atom": 12.7, "magnetic_order": "none", "dimensions_of_bonding": 3, "is_polar": false, "nearest_neighbours_Å": {"Nb–N": 2.26, "Zr–N": 2.28, "Y–N": 2.39}, "neighbours": {"Y1": "6 N at 2.41 Å, 6 Y at 3.28 Å, 2 Nb at 3.32 Å and 4 Zr at 3.32 Å [YN₆ octahedron, angles 86 to 94°]", "Y2": "6 N at 2.39 Å, 6 Y at 3.28 Å, 2 Zr at 3.32 Å and 4 Nb at 3.32 Å [YN₆ octahedron, angles 86 to 94°]", "Zr": "6 N at 2.28 Å, 2 Zr at 3.28 Å, 4 Nb at 3.28 Å and 6 Y at 3.32 Å [ZrN₆ octahedron, angles 87 to 93°]", "Nb": "6 N at 2.26 Å, 2 Nb at 3.28 Å, 4 Zr at 3.28 Å and 6 Y at 3.32 Å [NbN₆ octahedron, angles 87 to 93°]", "N1": "1 Nb at 2.26 Å, 2 Zr at 2.28 Å and 3 Y (2 at 2.39 and 1 at 2.41 Å)", "N2": "2 Nb at 2.26 Å, 1 Zr at 2.28 Å and 3 Y (1 at 2.39 and 2 at 2.41 Å)"}, "lowest_mixture_of_other_formulas": [{"formula": "YZrN2", "space_group": "R-3m", "share_of_atoms": 0.375, "formation_energy_eV_per_atom": -1.974, "structure_is_from": "Alexandria"}, {"formula": "Y5ZrN6", "space_group": "C2/m", "share_of_atoms": 0.375, "formation_energy_eV_per_atom": -1.976, "structure_is_from": "Alexandria"}, {"formula": "NbN", "space_group": "P-62m", "share_of_atoms": 0.25, "formation_energy_eV_per_atom": -1.338, "structure_is_by_analogy": true}], "energy_above_that_mixture_meV_per_atom": 59}, "structure": {"cell": {"a": 5.688, "b": 3.283, "c": 5.761, "beta": 109.22}, "sites": [["Y", "1a", 0, 0, 0], ["Y", "1e", 0.5, 0.5, 0], ["Zr", "1f", 0, 0.5, 0.5], ["Nb", "1g", 0.5, 0, 0.5], ["N", "2m", 0.2452, 0, 0.7297], ["N", "2n", 0.2594, 0.5, 0.2712]], "relaxed_in": "r²SCAN", "before_relaxation": {"source": "a calculated one from the Alexandria database", "space_group": "P2/m", "cell": {"a": 5.729, "b": 3.301, "c": 5.799, "beta": 109.26}, "sites": [["Y", "1a", 0, 0, 0], ["Y", "1e", 0.5, 0.5, 0], ["Zr", "1f", 0, 0.5, 0.5], ["Nb", "1g", 0.5, 0, 0.5], ["N", "2m", 0.2451, 0, 0.7317], ["N", "2n", 0.2597, 0.5, 0.2706]]}}, "notes_on_the_results": {"notes": ["Through its 6 N, Y1 shares edges with 6 Y, 4 Zr and 2 Nb, and corners with 6 Nb. Through its 6 N, Y2 shares edges with 6 Y, 2 Zr and 4 Nb, and corners with 6 Zr. Through its 6 N, Zr shares edges with 6 Y, 2 Zr and 4 Nb, and corners with 6 Y. Through its 6 N, Nb shares edges with 6 Y, 4 Zr and 2 Nb, and corners with 6 Y.", "No lower state came from starting with parallel or opposed spins. The first, coarse run had moments, which died in the relaxation."]}, "run_times": {"relaxation_and_ground_state": ["The learned potential PET-MAD, first guess at the structure, which DFT may not use (8 atoms): 9 s on 4 vCPUs (Intel Xeon).", "r²SCAN single point, 7 runs (8 atoms): from 10 s (324 k-points, light settings) to 26 s (324 k-points, spin-polarised, light settings) on 4 vCPUs (Intel Xeon), summing to 2.0 min.", "r²SCAN single point, 5 runs: from 11 s (8 atoms, 864 k-points) to 21 s (16 atoms, 162 k-points, spin-polarised, light settings) on 16 vCPUs (Intel Xeon), summing to 80 s.", "r²SCAN relaxation, 3 runs (8 atoms): from 14 s to 16 s (both of those: 384 k-points, spin-polarised, 5 steps) on 16 vCPUs (Intel Xeon), summing to 44 s.", "r²SCAN single point with band energies (8 atoms, 420 k-points, bands at 540 k-points): 15 s on 16 vCPUs (Intel Xeon).", "Together these used 46 vCPU-minutes."]}}